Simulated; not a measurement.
{"formula": "HoCuS2", "space_group": "Pnma", "property": "point defect", "of": {"defect": "interstitial Ho"}, "method": {"name": "HSE06 supercell at one k-point, with the atoms held where r²SCAN left them after a search in PBEsol, and corrected for its size, with the 4f electrons of Ho held in the core, as many as Ho³⁺ has", "program": "VASP 6.6.1, with our DFT code for the band gap and the permittivities, and pydefect 0.10.1 for the correction", "known_error": "This sort of defect wasn't checked systematically, but donors' levels deeper than 0.1 eV were 0.3 eV from measured ones on average, and anion vacancies' 0.5 eV; any level at which the 4f shell of Ho gains or loses an electron is missing, and so is any charge that needs one."}, "notes": ["Charges from +3 to −3 were calculated, in a supercell of 64 atoms whose images lie 10.0 Å apart. There, at one mean-value k-point, away from Γ, VASP relaxed 21 defect structures with PBEsol, and then, with r²SCAN, the best at each charge that the defect held. A relaxation stops, often at its first step in the second functional, once it is predicted to gain under 4 meV more in the first or 8 meV in the second, and that gain is counted. One that runs out of steps may have up to 50 meV left. The size correction (after Kumagai and Oba) uses a static permittivity of 13.4 to 16.3 by axis.", "Each charge's spin was chosen at a k-point that splits degenerate levels, and in PBEsol unless another came close there, so a higher one may be the true one. Only its likeliest places were calculated, so a lower one may have been missed. Only the nearest neighbours are listed, so longer bonds may be left out.", "The remaining notes are on the crystal's structure and ground state.", "Ho is calculated as trivalent, with its 4f electrons held in the core, so their moment and levels are left out. Its PAW file is pslibrary's, regenerated with an added f projector that was set by agreement with VASP.", "r²SCAN puts Cu's and Ag's filled d levels too high, so such a compound's gap is typically 0.6 to 1.1 eV too narrow, and can close."], "caution": "Some of these results are doubtful; see the notes after them.", "values": {"host_band_gap_eV": 2.63, "stable_charges": [3, 2, 1, 0], "transition_levels": [{"charges": "+3/+2", "above_valence_band_eV": 1.59, "below_conduction_band_eV": 1.04}, {"charges": "+2/+1", "above_valence_band_eV": 2.01, "below_conduction_band_eV": 0.62}, {"charges": "+1/0", "above_valence_band_eV": null, "below_conduction_band_eV": null}]}, "structure": {"cell": {"a": 13.345, "b": 3.925, "c": 6.225}, "sites": [["Ho", "4c", 0.1342, 0.25, 0.0009], ["Cu", "4c", 0.4562, 0.25, 0.1225], ["S", "4c", 0.2965, 0.25, 0.258], ["S", "4c", 0.4606, 0.25, 0.7452]], "relaxed_in": "r²SCAN", "starting_structure": "a measured one from the Crystallography Open Database"}, "ground_state": {"method": "r²SCAN", "program": "our DFT code", "energy_above_hull_meV_per_atom": 0, "magnetic_order_without_4f_moments": "none"}, "notes_on_the_results": {"notes": ["VASP then ran HSE06 on five of the defect's structures and on the perfect cell, with the atoms held. Those are the states that were stable in r²SCAN or might become so, and the hybrid hasn't tested any other charge. The valence-band top is the perfect cell's highest level, moved by r²SCAN's step from its k-point to the true top, and the gap of 2.6 eV is HSE06's by our DFT code. The 4f electrons of Ho are held in the core, so any band edge, level or trapping that they would bring is left out.", "A carrier that is widely spread in r²SCAN isn't shown to be localised in the hybrid. In so small a cell its exchange with itself and the size correction then make its level too deep, so that isn't settled.", "As the Fermi level rises through the gap, the defect's charge goes from +3 to +2, then +1, then 0. (+3/+2) lies 1.59 eV above the valence-band top and 1.04 eV below the conduction-band bottom. (+2/+1) lies 2.01 eV above the valence-band top and 0.62 eV below the conduction-band bottom. (+1/0) isn't settled, and came out 2.27 eV above the valence-band top and 0.36 eV below the conduction-band bottom. No negative state was found to be stable in the gap (though the crossing (0/−1) lies only 0.08 eV inside the conduction band).", "Counting from the valence-band top, the study from r²SCAN's energies, in the same gap, has (+3/+2) at 1.66 eV; (+2/+1) at 2.16 eV; (+1/0) at 2.37 eV.", "At a charge of +3, it has 6 S at 2.62 to 2.88 Å and 3 Cu at 2.96 to 3.02 Å, and 2 Cu atoms have moved 1.0 to 1.2 Å off their sites. At a charge of +2, with one unpaired electron and 58% of the atoms' spin on two Ho, it has 6 S at 2.64 to 2.90 Å and 3 Cu at 2.91 to 3.03 Å, and 2 Cu atoms have moved 0.9 to 1.2 Å off their sites. At a charge of +1, it has 6 S at 2.63 to 2.87 Å and 3 Cu at 2.81 to 2.92 Å. At a charge of 0, with one unpaired electron and 49% of the atoms' spin on four Ho, it has 6 S at 2.69 to 2.80 Å, 3 Cu at 2.86 to 2.96 Å and 2 Ho at 3.20 to 3.26 Å, and 2 Cu atoms have moved 1.0 Å off their sites.", "In r²SCAN another spin lay about as low at a charge of +1. The hybrid wasn't run with that spin, so such a charge may be more stable than it seems here.", "HSE06 often makes so wide a gap too narrow, by a few tenths of an eV or, in the widest, by over 2 eV, so levels may lie further from one edge or both than is given, and one just inside the true gap may be missed."]}, "run_times": {"this_property": ["Our DFT code, r²SCAN single point (16 atoms, 30 k-points): 13 s on 4 vCPUs (AMD EPYC).", "Our DFT code, HSE06 single point with band energies (16 atoms, 30 k-points, bands at 4 k-points): 3.0 min on 16 vCPUs (AMD EPYC).", "Our DFT code, r²SCAN single point with band energies (16 atoms, 64 k-points, bands at 4 k-points): 20 s on 4 vCPUs (AMD EPYC).", "Our DFT code, r²SCAN DFPT Γ-point phonons, permittivity and Born charges with their ground state (16 atoms, 48 k-points, 384-point k-mesh for the field's response in a reduced basis): 8.2 min on 16 vCPUs (AMD EPYC).", "pydefect, finite-size charge corrections, 31 runs: 2 to 3 s each on 4 vCPUs, summing to 68 s.", "Its runs, timed or not, include those on the perfect crystal, and the semilocal search for the defect's structures."]}}